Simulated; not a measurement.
{"formula": "Na2CuSi4O10", "space_group": "P-1", "property": "magnetic ground state among collinear orders", "method": {"name": "r²SCAN+U (U = 3 eV on Cu)", "program": "dft", "known_error": "It can choose the wrong order, or give one to a crystal that really has none, and on three antiferromagnets of divalent Cu in our tests, r²SCAN with a U made the strongest coupling 1.3 to 1.9 times the measured one. Its competing phases and elements may have used one too. Put on one zero, their energies agreed within 0.13 meV per atom in nine of ten, but about one magnetic run in fifty ended in another state."}, "notes": ["The moments are spins alone, and a site's is that within a sphere whose radius is about 0.4 of its atom's shortest bond.", "A label such as O1 counts that element's sites, in the structure's order.", "In our tests on ten oxides and oxychlorides of divalent Cu, the gap in r²SCAN with a U missed measured ones by 0.4 eV on average, and was from 1.0 too narrow to 0.4 too wide."], "caution": "Some of these results are doubtful; see the notes after them.", "structure": {"cell": {"a": 6.936, "b": 7.604, "c": 9.738, "alpha": 105.68, "beta": 98.63, "gamma": 115.1}, "sites": [["Na", "2i", 0.1864, 0.2762, 0.0241], ["Na", "2i", 0.1839, 0.6425, 0.4207], ["Cu", "2i", 0.3153, 0.362, 0.5734], ["Si", "2i", 0.0643, 0.8713, 0.7509], ["Si", "2i", 0.2752, 0.6457, 0.8535], ["Si", "2i", 0.3552, 0.1075, 0.2643], ["Si", "2i", 0.4554, 0.7485, 0.1917], ["O", "2i", 0.0356, 0.2772, 0.4197], ["O", "2i", 0.101, 0.0514, 0.1808], ["O", "2i", 0.1106, 0.7509, 0.8591], ["O", "2i", 0.1664, 0.4328, 0.7154], ["O", "2i", 0.2907, 0.093, 0.797], ["O", "2i", 0.319, 0.6133, 0.0124], ["O", "2i", 0.343, 0.8875, 0.2629], ["O", "2i", 0.4309, 0.582, 0.2662], ["O", "2i", 0.4619, 0.2803, 0.4284], ["O", "2i", 0.4854, 0.177, 0.1458]], "relaxed_in": "r²SCAN+U (U = 3 eV on Cu)", "starting_structure": "a measured one from the Crystallography Open Database"}, "values": {"magnetic_order": "antiferromagnetic", "kind_of_order_is_decided_in_this_method": false, "net_moment_μB_per_formula_unit": 0.0, "site_moments_μB": {"Cu": [0.75, -0.75], "O1": [0.04, -0.04], "O4": [0.05, -0.05], "O8": [0.05, -0.05], "O9": [0.04, -0.04]}, "list_of_orders": [{"order": "spins opposed in all of the Cu–Cu pairs at 3.34 Å, none at 4.99 Å, none at 5.75 Å and all at 7.72 Å", "energy_meV_per_magnetic_atom": -0.2}, {"order": "spins opposed in all of the Cu–Cu pairs at 3.34 Å, none at 4.99 Å, none at 5.75 Å and none at 7.72 Å", "energy_meV_per_magnetic_atom": -0.2}, {"order": "spins opposed in all of the Cu–Cu pairs at 3.34 Å, all at 4.99 Å, none at 5.75 Å and all at 7.72 Å", "energy_meV_per_magnetic_atom": -0.2}, {"order": "spins opposed in all of the Cu–Cu pairs at 3.34 Å, all at 4.99 Å, none at 5.75 Å and none at 7.72 Å", "energy_meV_per_magnetic_atom": -0.2}, {"order": "the ground state's order (spins opposed in all of the Cu–Cu pairs at 3.34 Å, all at 4.99 Å, all at 5.75 Å and all at 7.72 Å)", "energy_meV_per_magnetic_atom": -0.1}, {"order": "parallel spins", "energy_meV_per_magnetic_atom": 0}]}, "ground_state": {"method": "r²SCAN+U", "program": "dft", "energy_above_hull_meV_per_atom": 2}, "notes_on_the_results": {"notes": ["By their coarse meshes of k-points, the list's energies can be several meV off.", "The lowest orders that were compared lie within 1 meV per magnetic atom of each other, so in this method the crystal would order only below about 10 K, if at all, unless other pairs of spins couple more strongly.", "The magnetic order is undecided, since the lowest states are too close to rank with confidence. One of them has a net moment of 1.0 μB per formula unit, and the values are for another. Spins are opposed in all of the Cu–Cu pairs at 3.34 Å. The spins form alternating (1 0 −1) layers, 2.8 to 3.0 Å apart.", "This is the lowest state found from 17 collinear starts. The list's distances and energies, per Cu, are from rougher runs with fewer k-points, on the structure relaxed from parallel spins. With the full k-points, and relaxed only where that promised a gain, this state lies 0.1 meV per Cu below parallel spins. Relaxing this order promised next to no gain, so its structure is the one to which the parallel start relaxed. The order that is lowest in the list has no final run to set against this one, so the pattern of the opposed spins is in doubt. The gap depends on the order: in r²SCAN+U and on the same k-points, another state, with a net moment of 1.0 μB per formula unit, has a gap that is 0.06 eV narrower. The list leaves out further states, from −0.2 up.", "The electrons with a U may settle in several states, and this is the lowest that a search found in this cell."]}}